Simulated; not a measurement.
{"formula": "CaAl4O7", "space_group": "C2/c", "property": "Seebeck coefficient against doping and temperature", "of": {"carriers": "electrons"}, "method": {"name": "Boltzmann equation at a constant relaxation time, on HSE06's bands with spin–orbit coupling, as our own script fitted them to its levels and r²SCAN's", "program": "The DFT code and BoltzTraP2 26.3.1", "known_error": "In our only tests with gaps over 1 eV in r²SCAN, on three oxides and TiCoSb, whose gaps reach 2.2 eV, it fell short of all 14 measured coefficients, typically by a third."}, "notes": ["BoltzTraP2 interpolated the bands from 202 k-points that symmetry leaves distinct, and misses further points near the edges by about 1 meV.", "Each mass is that of one parabolic band with as many electrons and the same conductivity or Seebeck coefficient.", "The values without an axis are for grains of all orientations side by side. In so low a symmetry the axes are the conductivity's principal ones, which are found anew at each doping and temperature.", "While one sign of carrier conducts, the coefficient depends on how the relaxation time changes with energy, and not on its length. The second set of values has scattering in proportion to the density of states, which in doped crystals missed measurements by more, nearly always falling short, and sometimes had the wrong sign.", "The highest power factor is sought among the dopings of 10¹⁷ to 10²¹ per cm³ that give the coefficient the carriers' own sign, and leave the Fermi level within 0.5 eV of the gap.", "Doping only moves the Fermi level in the static crystal's bands, which is crude at 10²¹ per cm³. Phonon drag and polarons are left out, and whether the crystal can be so doped or so heated isn't calculated.", "The remaining notes are on the crystal's structure and ground state.", "The gap in r²SCAN is typically 20 to 30% too narrow, by our tests."], "caution": "Some of these results are doubtful; see the notes after them.", "structure": {"cell": {"a": 12.856, "b": 8.875, "c": 5.449, "beta": 106.51}, "sites": [["Ca", "4e", 0, 0.1937, 0.25], ["Al", "8f", 0.1204, 0.4405, 0.7443], ["Al", "8f", 0.1632, 0.0861, 0.8038], ["O", "4e", 0, 0.468, 0.25], ["O", "8f", 0.1153, 0.0533, 0.0689], ["O", "8f", 0.1185, 0.2549, 0.6488], ["O", "8f", 0.1929, 0.4435, 0.0809]], "relaxed_in": "r²SCAN", "starting_structure": "a measured one from the Crystallography Open Database"}, "values": {"net_doping_per_cm3": [1e+18, 1e+19, 1e+20, 1e+21], "seebeck_coefficient_microvolt_per_K": {"300 K": [-385, -196, -60, null], "600 K": [-475, -280, -111, null], "900 K": [-528, -332, -151, null]}, "seebeck_coefficient_with_scattering_by_density_of_states_microvolt_per_K": {"300 K": [-336, -155, -38, null], "600 K": [-427, -235, -77, null], "900 K": [-480, -284, -110, null]}, "seebeck_coefficient_by_axis_microvolt_per_K": {"best conducting": {"300 K": [-386, -197, -60, null], "600 K": [-476, -281, -111, null], "900 K": [-529, -332, -151, null]}, "second": {"300 K": [-386, -197, -60, null], "600 K": [-476, -281, -111, null], "900 K": [-529, -332, -151, null]}, "third": {"300 K": [-385, -196, -59, null], "600 K": [-475, -280, -110, null], "900 K": [-528, -331, -150, null]}}, "conductivity_over_relaxation_time_1e18_per_ohm_m_s": {"300 K": [0.064, 0.64, 6.2, null], "600 K": [0.063, 0.63, 6.1, null], "900 K": [0.062, 0.62, 6.0, null]}, "conductivity_over_relaxation_time_by_axis_1e18_per_ohm_m_s": {"best conducting": {"300 K": [0.066, 0.66, 6.4, null], "600 K": [0.065, 0.65, 6.3, null], "900 K": [0.064, 0.64, 6.2, null]}, "second": {"300 K": [0.064, 0.64, 6.1, null], "600 K": [0.063, 0.62, 6.1, null], "900 K": [0.061, 0.61, 6.0, null]}, "third": {"300 K": [0.063, 0.63, 6.0, null], "600 K": [0.062, 0.61, 5.9, null], "900 K": [0.06, 0.6, 5.8, null]}}, "fermi_level_above_the_conduction_band_bottom_eV": {"300 K": [-0.05, 0.02, 0.17, null], "600 K": [-0.15, -0.03, 0.16, null], "900 K": [-0.28, -0.1, 0.14, null]}, "conductivity_mass_in_electron_masses": {"300 K": [0.44, 0.44, 0.46, null], "600 K": [0.45, 0.45, 0.46, null], "900 K": [0.46, 0.46, 0.47, null]}, "seebeck_mass_in_electron_masses": {"300 K": [0.43, 0.43, 0.44, null], "600 K": [0.43, 0.43, 0.44, null], "900 K": [0.44, 0.44, 0.44, null]}, "highest_power_factor_over_relaxation_time_1e10_W_per_m_K2_s": {"300 K": 2.7, "600 K": 7.6, "900 K": 14}, "doping_at_that_power_factor_per_cm3": {"300 K": 3e+19, "600 K": 7e+19, "900 K": 1e+20}, "seebeck_coefficient_at_that_power_factor_microvolt_per_K": {"300 K": -128, "600 K": -132, "900 K": -136}, "gap_of_these_bands_eV": 5.83}, "ground_state": {"method": "r²SCAN", "program": "dft", "energy_above_hull_meV_per_atom": 2, "magnetic_order": "none"}, "notes_on_the_results": {"notes": ["The bands are r²SCAN's, corrected by a fit to HSE06's own levels at 36 k-points. Near the edges the fit misses a point that is left out of it by about 1 meV, on average.", "The bands have a gap of 5.83 eV, against a gap of 4.77 eV in r²SCAN with spin–orbit coupling.", "Within 0.3 eV of their bottom, the conduction bands have minima at Γ (one valley).", "A null Seebeck coefficient at one doping is where the Fermi level would lie over 0.5 eV beyond the gap, which wasn't calculated."]}, "run_times": {"this_property": ["r²SCAN+SOC single point with band energies, 6 runs (24 atoms, 36 k-points): from 29 s (bands at 5 k-points) to 2.2 min (bands at 73 k-points) on 16 vCPUs (AMD EPYC), summing to 7.3 min.", "Gaussian-process model of a hybrid's correction to the bands, 3 runs: 1 to 2 s each on 4 vCPUs (AMD EPYC), summing to 4 s.", "HSE06+SOC single point with band energies, 2 runs (24 atoms, 12 k-points, light settings): 9.4 min (bands at 12 k-points) and 16 min (bands at 18 k-points) on 16 vCPUs (AMD EPYC).", "BoltzTraP2, band interpolation and Boltzmann transport (24 atoms, 10 bands, 202 irreducible k-points): 5 s on 4 vCPUs (AMD EPYC).", "BoltzTraP2, band interpolation and search for valleys (24 atoms, 10 bands, 202 irreducible k-points): 3 s on 4 vCPUs (AMD EPYC).", "Together these used 8.6 vCPU-hours."]}}